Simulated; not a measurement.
{"formula": "KYGeS4", "space_group": "P2_1", "property": "band gap under pressure", "method": {"name": "r²SCAN+rVV10, from cells of slightly less and more volume with the shape and atoms relaxed, at 0 K", "program": "dft", "known_error": "In our tests of r²SCAN on nine mostly stiff crystals without moments, the gap's dE/d ln V was on average 1.0 eV from the measured one and its dE/dP 7 meV per GPa, though a soft crystal's error per GPa can be many times that."}, "notes": ["The remaining notes are on the crystal's structure and ground state.", "The gap in r²SCAN+rVV10 is typically 20 to 30% too narrow, by our tests."], "caution": "Some of these results are doubtful; see the notes after them.", "values": {"gap_slope_with_pressure_meV_per_GPa": -56.8, "gap_slope_with_log_volume_eV": 1.6, "least_direct_gap_slope_with_log_volume_eV": 0.26, "hydrostatic_bulk_modulus_GPa": 28.1}, "structure": {"cell": {"a": 6.462, "b": 6.639, "c": 8.515, "beta": 107.81}, "sites": [["K", "2a", 0.2393, 0, 0.4375], ["Y", "2a", 0.2698, 0.0158, 0.9476], ["Ge", "2a", 0.2782, 0.4812, 0.1777], ["S", "2a", 0.0667, 0.4173, 0.9247], ["S", "2a", 0.0764, 0.4787, 0.3411], ["S", "2a", 0.4717, 0.7417, 0.7773], ["S", "2a", 0.4859, 0.752, 0.2057]], "relaxed_in": "r²SCAN+rVV10", "starting_structure": "a calculated one from the Materials Project"}, "ground_state": {"method": "r²SCAN+rVV10", "program": "dft", "energy_above_hull_meV_per_atom": 0, "band_gap_eV": 2.8, "magnetic_order": "none"}, "notes_on_the_results": {"notes": ["With 2% less and more volume (steps of 0.02 in ln V), and the shape and atoms relaxed, the pressure changes by +0.60 and −0.53 GPa, which is a bulk modulus of 28.1 GPa. Each 1% of volume changes a by 0.22%, b by 0.26% and c by 0.45%, and the angles too.", "The r²SCAN+rVV10 gap changes by −33 meV when squeezed and by +31 meV when stretched, so dE/d ln V is 1.60 eV and dE/dP is −56.8 meV per GPa.", "The least direct gap changes by −6 meV when squeezed and by +5 meV when stretched, so its dE/d ln V is 0.26 eV and its dE/dP is −9.3 meV per GPa.", "A slope of under 1 eV in the volume is within the method's error, so even its sign is unsure."]}, "run_times": {"this_property": ["r²SCAN+rVV10 relaxation in a fixed cell, 7 runs (14 atoms, 120 k-points): from 15 s (1 step) to 48 s (5 steps) on 16 vCPUs (AMD EPYC), summing to 3.9 min.", "r²SCAN+rVV10 single point with band energies, 3 runs (14 atoms): from 12 s (24 k-points, bands at 50 k-points) to 14 s (30 k-points, bands at 49 k-points) on 16 vCPUs (AMD EPYC), summing to 39 s.", "Together these used 73 vCPU-minutes."]}}